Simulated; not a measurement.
{"formula": "Pd6AgAu3", "space_group": "P2_1/m", "property": "plasma frequency and Fermi velocity", "method": {"name": "r²SCAN", "program": "The DFT code and BoltzTraP2 26.3.1", "known_error": "In our tests on 28 metals, its plasma frequencies missed the measured ones by 13% in the median and were mostly too high, most of all in the magnets Fe and FeSn, at 1.7 and 2.6 times the measured."}, "notes": ["BoltzTraP2 interpolated the bands from 10413 irreducible k-points. The sums over the Fermi surface are at 300 K, without spin–orbit coupling. The plasma frequency is Drude's, unscreened. All electrons are taken to have one mean free path λ, which isn't calculated. Correlations that make electrons heavier are left out."], "caution": "Some of these results are doubtful; see the notes after them.", "values": {"plasma_frequency_eV": 3.61, "rms_fermi_velocity_1e5_m_per_s": 3.22, "resistivity_times_mean_free_path_1e-16_ohm_m2": 14.5, "lowest_plasma_frequency_eV": 3.13, "highest_plasma_frequency_eV": 4.18, "resistivity_times_mean_free_path_along_best_axis_1e-16_ohm_m2": 10.4, "resistivity_times_mean_free_path_along_worst_axis_1e-16_ohm_m2": 18.8}, "structure": {"cell": {"a": 7.422, "b": 4.681, "c": 9.674, "beta": 108.36}, "sites": [["Pd", "2e", 0.0015, 0.25, 0.1676], ["Pd", "2e", 0.1953, 0.25, 0.4645], ["Pd", "2e", 0.3955, 0.25, 0.2626], ["Pd", "2e", 0.6004, 0.25, 0.0644], ["Pd", "2e", 0.8, 0.25, 0.8659], ["Pd", "2e", 0.997, 0.25, 0.6666], ["Ag", "2e", 0.5997, 0.25, 0.5656], ["Au", "2e", 0.1956, 0.25, 0.9659], ["Au", "2e", 0.4018, 0.25, 0.7663], ["Au", "2e", 0.8001, 0.25, 0.3656]], "relaxed_in": "r²SCAN", "starting_structure": "a calculated one from the Alexandria database"}, "ground_state": {"method": "r²SCAN", "program": "dft", "energy_above_hull_meV_per_atom": 28, "magnetic_order": "none"}, "notes_on_the_results": {"notes": ["The plasma frequency is 4.18 eV along [10−1], 3.45 at 16° from [101] and 3.13 along b, with a root mean square of 3.61. On their own k-mesh, these sums have 0.77 states per eV and atom at the Fermi level.", "The resistivity times λ is 10.4 × 10⁻¹⁶ Ω m² along [10−1], 17.6 at 17° from [101] and 18.8 along b, with a harmonic mean of 14.5.", "These figures aren't quite converged: between the two densest k-meshes that were used, the lowest, the middle and the highest plasma frequency differ by 0.15, 0.10 and 0.25 eV, and their root mean square by 5%."]}, "run_times": {"this_property": ["r²SCAN single point with band energies, 41 runs (20 atoms, 140 k-points): from 40 s (bands at 74 k-points) to 2.7 min (bands at 320 k-points) on 16 vCPUs (Intel Xeon), summing to 61 min.", "BoltzTraP2, band interpolation and Boltzmann transport, 4 runs (20 atoms, 18 bands): from 4 s (74 irreducible k-points) to 14 s (1,340 irreducible k-points) on 4 vCPUs (AMD EPYC), summing to 34 s.", "BoltzTraP2, band interpolation and Boltzmann transport, 2 runs (20 atoms, 18 bands): 44 s (3,596 irreducible k-points) and 5.4 min (10,413 irreducible k-points) on 32 vCPUs.", "Together these used 19 vCPU-hours."]}}